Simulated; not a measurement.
{"formula": "WSi2", "space_group": "I4/mmm", "property": "shifts of the vibrations at Γ with pressure", "method": {"name": "harmonic modes at Γ, from force constants by perturbation theory in r²SCAN, in cells with 2% less and more volume, with the shape and atoms relaxed", "program": "The DFT code, with our own scripts for the modes and their slopes", "known_error": "In our only test on a metal, Sb, the slope was nearly twice the measured one, while in 14 insulators without moments, half of 62 measured slopes, all under 10 cm⁻¹ per GPa, were met within 0.4."}, "notes": ["A Grüneisen parameter is −d ln ν/d ln V, and a slope is that times the frequency over the bulk modulus, both at zero pressure and 0 K.", "In our tests, two codes' Grüneisen parameters differed by up to 0.15 for lines above 170 cm⁻¹, and mostly by up to 0.4 for those from 90 to 150, and none under 90 was compared.", "The k-points can move a metal's low modes far: in our tests a denser mesh raised one by half in one metal, and made a large imaginary one real in another.", "The values leave out spin–orbit coupling."], "caution": "Some of these results are doubtful; see the notes after them.", "structure": {"cell": {"a": 3.212, "c": 7.803}, "sites": [["W", "2a", 0, 0, 0], ["Si", "4e", 0, 0, 0.3349]], "relaxed_in": "r²SCAN", "starting_structure": "a measured one from the Crystallography Open Database"}, "values": {"highest_mode_slope_cm-1_per_GPa": 2.4, "highest_mode_gruneisen_parameter": 1.23, "least_gruneisen_parameter_of_modes_from_50_cm-1": 1.23, "modes": [{"frequency_cm-1": 265, "symmetry": "Eu", "allowed_in": "infrared", "gruneisen_parameter": 2.09, "slope_cm-1_per_GPa": 2.4, "kinetic_energy_and_motion": "Si 77%, W 23%"}, {"frequency_cm-1": 311, "symmetry": "A2u", "allowed_in": "infrared", "gruneisen_parameter": 2.02, "slope_cm-1_per_GPa": 2.7, "kinetic_energy_and_motion": "Si 77%, W 23%; stretches W–Si"}, {"frequency_cm-1": 341, "symmetry": "Eg", "allowed_in": "Raman", "gruneisen_parameter": 1.98, "slope_cm-1_per_GPa": 2.9, "kinetic_energy_and_motion": "Si 100%"}, {"frequency_cm-1": 458, "symmetry": "A1g", "allowed_in": "Raman", "gruneisen_parameter": 1.23, "slope_cm-1_per_GPa": 2.4, "kinetic_energy_and_motion": "Si 100%"}], "bulk_modulus_GPa": 233, "percent_change_of_axes_for_1_percent_of_volume": {"a": 0.36, "c": 0.28}}, "measured": ["Measured: bulk modulus 222 GPa."], "ground_state": {"method": "r²SCAN", "program": "dft", "energy_above_hull_meV_per_atom": 0, "magnetic_order": "none"}, "notes_on_the_results": {"notes": ["If it's really a metal, free electrons largely hide the infrared lines.", "A separate calculation of its harmonic spectrum, by frozen waves, found no imaginary mode at its own wavevectors.", "The remaining notes are on the crystal's structure and ground state.", "Learned potentials relaxed some other structures of this formula and put them higher, and DFT didn't calculate them, so one may still be lower."]}, "run_times": {"this_property": ["r²SCAN relaxation in a fixed cell, 5 runs (3 atoms, 5,400 k-points): from 3 s (1 step) to 6 s (3 steps) on 16 vCPUs, summing to 24 s.", "r²SCAN DFPT Γ-point phonons with their ground state, 3 runs (3 atoms, 4,800 k-points): 33 to 59 s each on 16 vCPUs (AMD EPYC), summing to 2.3 min.", "Together these used 43 vCPU-minutes."]}}